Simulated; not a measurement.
{"stack": "amorphous HfO₂ between Pt(111) electrodes", "model": "The clean cell has 213 atoms and an area of 101 Å², with sides of 10.0 and 10.0 Å. It repeats the electrode and the oxide with no vacuum, so it's a shorted capacitor with two interfaces, whose outer planes of metal are 19.1 Å apart. The electrode is 5 atomic planes of fcc Pt(111). It has r²SCAN's lattice. The oxide has its exact formula, with no further oxygen for the electrode. So thin a glass lies partly in layers along the electrodes. The learned potential PET-MAD melted the oxide and cooled it over 19 ps to its bulk's density, with springs that kept the electrode whole and the layers from mixing. r²SCAN took the lowest of 3 such stacks, tried 28 local disturbances on it (none of the last round lowered it by over 0.06 eV), and relaxed its atoms and period. It is one model, and a real interface has many structures. A barrier comes from a straight line through the oxide's inner potentials, extended towards the metal, though in a glass they can bend. ", "method": "Plane-wave PAW DFT, with waves that fade out about a cutoff of 510 eV and end at 561, a shifted 2×2×1 k-mesh and 0.2 eV of Gaussian smearing, extrapolated to none. The meta-GGA r²SCAN relaxed all the atoms. The screened hybrid HSE06, the meta-GGA LAK and the GGA PBEsol are single points on its structures. Each functional's last run had a search for lower electronic states, and a free spin unless a note says otherwise. A hybrid gives the oxide the widest gap of these, and is the least suited to the metal. The edges of amorphous HfO₂ are the mean highest filled and lowest empty levels of 6 bulk cells of about 110 atoms. They lie in its bands' tails, lack spin–orbit coupling, and in HSE06 scatter by 0.10 and 0.05 eV. Learned potentials quenched those cells, which were picked from more for a low energy and a wide gap, and DFT relaxed them. The edges are lined up by the potential at the oxide's inner atoms, and followed along its slope to 2 Å from the metal's outer plane.", "known_errors": "Against 10 measured barriers for electrons, in stacks with stoichiometric interfaces, HSE06 was 1.34 eV off on average (42% of their size), mostly too low. That failed our check, as it did no better between like cases than predicting no change. Against 8 measured barriers for electrons, in stacks with oxidised interfaces, HSE06 was 0.80 eV off on average (25% of their size), mostly too low. That failed our check, as it did no better between like cases than predicting no change. A defect's shift of the barrier had the measured sign in 9 of 9 cases in HSE06, as a median over sites, though 7 of those medians were under 0.1 eV. No formation energy or size of a shift was checked.", "notes": ["With a free spin HSE06 makes a false magnet of this electrode (0.46 μB on its average atom), so its values here have no spin.", "With a free spin LAK makes a false magnet of this electrode (0.43 μB on its average atom), so its values here have no spin."], "barriers_from_the_fermi_level_eV": {"interface 1": {"electrons": {"HSE06": 3.23, "LAK": 2.77, "r²SCAN": 2.7, "PBEsol": 2.36}, "holes": {"HSE06": 2.33, "LAK": 1.82, "r²SCAN": 1.75, "PBEsol": 1.53}}, "interface 2": {"electrons": {"HSE06": 3.43, "LAK": 2.94, "r²SCAN": 2.88, "PBEsol": 2.53}, "holes": {"HSE06": 2.13, "LAK": 1.64, "r²SCAN": 1.56, "PBEsol": 1.36}}}, "rise_of_an_electron's_energy_towards_interface_2_eV_per_nm": {"HSE06": {"amorphous HfO₂": 0.13}, "LAK": {"amorphous HfO₂": 0.12}, "r²SCAN": {"amorphous HfO₂": 0.12}, "PBEsol": {"amorphous HfO₂": 0.11}}, "bader_electrons_gained_by_the_electrode_per_nm2_of_interface": {"HSE06": 0.76, "LAK": 0.64, "r²SCAN": 0.73, "PBEsol": 0.73}, "states_at_the_fermi_level_per_eV_and_oxide_atom_by_distance_from_interface_1": {"HSE06": {"3 Å": 0.042, "5 Å": 0.003, "7 Å": 0.0, "10 Å": 0.0, "12 Å": 0.0, "14 Å": 0.003, "16 Å": 0.047}, "LAK": {"3 Å": 0.062, "5 Å": 0.005, "7 Å": 0.0, "10 Å": 0.0, "12 Å": 0.0, "14 Å": 0.005, "16 Å": 0.071}, "r²SCAN": {"3 Å": 0.068, "5 Å": 0.006, "7 Å": 0.0, "10 Å": 0.0, "12 Å": 0.0, "14 Å": 0.006, "16 Å": 0.079}, "PBEsol": {"3 Å": 0.082, "5 Å": 0.008, "7 Å": 0.0, "10 Å": 0.0, "12 Å": 0.0, "14 Å": 0.009, "16 Å": 0.096}}, "bonds_from_the_electrode_to_the_oxide_in_r²SCAN": {"interface 1": {"Pt–Hf": {"per_nm2": 7.9, "mean_angstrom": 3.04}, "Pt–O": {"per_nm2": 5.9, "mean_angstrom": 2.11}}, "interface 2": {"Pt–Hf": {"per_nm2": 6.9, "mean_angstrom": 3.03}, "Pt–O": {"per_nm2": 5.9, "mean_angstrom": 2.11}}}, "structure_in_r²SCAN": {"lattice_angstrom": [[10.048, 0.0, 0.0], [0.386, 10.04, 0.0], [-0.531, -0.224, 28.25]], "atoms_angstrom": ["Pt -8.07 0.51 -0.08", "Pt -7.32 3.13 -0.01", "Pt -6.49 5.84 0.16", "Pt -5.78 8.51 -0.01", "Pt -5.48 1.18 0.13", "Pt -4.67 3.79 0.11", "Pt -3.80 6.42 0.09", "Pt -3.00 9.32 0.03", "Pt -2.53 2.04 -0.03", "Pt -1.64 4.68 -0.12", "Pt -1.03 7.31 0.04", "Pt -0.27 9.93 0.01", "Pt 0.12 2.50 -0.22", "Pt 1.02 5.18 -0.13", "Pt 1.59 7.90 -0.06", "Pt -7.70 4.79 2.36", "Pt -6.92 7.50 2.37", "Pt -6.20 10.12 2.36", "Pt -5.81 2.80 2.40", "Pt -4.99 5.48 2.42", "Pt -4.21 8.15 2.25", "Pt -3.82 0.84 2.28", "Pt -3.02 3.52 2.26", "Pt -2.25 6.15 2.28", "Pt -1.52 8.85 2.29", "Pt -1.11 1.49 2.24", "Pt -0.30 4.16 2.18", "Pt 0.46 6.80 2.34", "Pt 1.18 9.46 2.37", "Pt 1.54 2.10 2.33", "Pt -7.37 9.06 4.67", "Pt -6.96 1.72 4.60", "Pt -6.18 4.43 4.63", "Pt -5.38 7.08 4.62", "Pt -4.59 9.71 4.50", "Pt -4.19 2.37 4.52", "Pt -3.41 5.05 4.55", "Pt -2.66 7.70 4.56", "Pt -1.87 10.39 4.54", "Pt -1.48 3.07 4.49", "Pt -0.73 5.72 4.60", "Pt 0.01 8.39 4.65", "Pt 0.40 1.07 4.59", "Pt 1.17 3.79 4.58", "Pt 1.93 6.44 4.70", "Pt -8.09 0.64 6.87", "Pt -7.32 3.33 6.83", "Pt -6.53 6.00 6.92", "Pt -5.74 8.65 6.84", "Pt -5.33 1.23 6.72", "Pt -4.56 3.92 6.74", "Pt -3.82 6.62 6.84", "Pt -3.00 9.30 6.79", "Pt -2.62 1.94 6.75", "Pt -1.88 4.65 6.84", "Pt -1.11 7.34 6.90", "Pt -0.33 10.02 6.90", "Pt 0.03 2.68 6.86", "Pt 0.79 5.33 7.02", "Pt 1.54 8.01 7.07", "Pt -7.68 4.93 9.18", "Pt -6.87 7.65 9.20", "Pt -6.05 10.26 9.09", "Pt -5.71 2.78 8.96", "Pt -4.86 5.45 9.07", "Pt -4.15 8.24 9.14", "Pt -3.78 0.83 9.08", "Pt -2.99 3.45 9.09", "Pt -2.26 6.27 9.16", "Pt -1.50 8.93 9.36", "Pt -1.13 1.53 9.23", "Pt -0.38 4.21 9.29", "Pt 0.38 6.96 9.37", "Pt 1.23 9.70 9.31", "Pt 1.63 2.27 9.12", "O 1.32 10.17 11.38", "O 9.65 9.00 12.97", "O 0.31 7.16 15.47", "Hf -2.10 7.99 12.13", "Hf -0.68 8.85 15.15", "O 3.80 8.14 26.18", "O 11.01 4.08 23.05", "O -3.11 11.65 18.85", "O 7.34 2.91 16.14", "Hf 5.45 11.38 25.99", "O 9.99 6.82 11.50", "O 7.76 7.74 14.15", "O 8.20 10.66 23.97", "O 8.93 0.94 15.38", "O 5.74 9.55 17.49", "O 4.26 3.30 25.69", "O 10.22 13.43 16.21", "O 3.65 14.08 18.15", "O 2.89 10.06 24.36", "Hf 8.84 2.81 14.44", "Hf 4.24 13.18 11.52", "Hf 8.96 4.26 22.35", "O 2.19 3.15 12.67", "O 12.84 5.01 11.19", "Hf 11.81 8.42 18.01", "O 5.41 7.03 16.15", "Hf 10.49 1.40 16.90", "O 5.05 4.61 15.60", "Hf -3.03 0.85 16.82", "Hf 6.21 7.16 22.47", "O 10.99 2.70 18.62", "O 8.07 7.76 25.15", "O 0.34 7.98 19.53", "O 7.97 4.78 26.06", "O 14.42 11.60 14.37", "O 0.89 7.57 24.59", "O 4.93 1.91 16.67", "O -8.20 6.53 13.28", "O 11.14 12.35 24.77", "O 3.23 7.82 11.27", "O 15.22 0.92 24.10", "O 0.99 4.99 25.97", "O 5.13 5.89 21.34", "O 5.09 8.58 21.20", "Hf 5.58 2.88 14.84", "O 7.97 8.90 16.57", "O 5.10 6.86 18.75", "O 12.76 5.81 15.82", "O 9.02 -4.27 23.67", "Hf 5.86 7.63 25.59", "Hf 9.18 8.86 23.74", "O 5.85 8.40 12.08", "O -7.83 9.08 13.69", "O -2.06 2.41 12.57", "O 10.54 10.13 22.78", "Hf 6.63 4.75 20.13", "Hf 6.77 7.63 17.64", "O -2.64 8.58 19.45", "O 2.80 8.92 19.69", "O 17.82 8.33 22.22", "O 15.02 3.59 20.38", "Hf 4.29 9.91 22.89", "O 2.26 -2.27 22.08", "O 0.13 1.67 13.30", "Hf 8.89 1.74 25.35", "Hf 6.16 4.29 25.09", "O 4.65 6.44 13.59", "Hf 2.48 11.20 13.37", "O 4.66 9.11 14.52", "O 10.68 10.56 19.96", "O 6.70 16.09 24.12", "O 5.43 5.81 26.37", "O 10.14 4.48 14.00", "O 10.18 -0.68 16.78", "O -4.59 2.94 12.73", "Hf 1.55 11.96 22.76", "Hf 8.26 4.42 17.41", "O 4.47 11.17 19.34", "Hf 1.39 8.20 12.04", "O 6.25 9.50 26.30", "O -2.80 4.26 14.03", "O 8.06 3.18 23.92", "O 2.23 11.26 15.39", "O -4.76 4.74 11.09", "Hf 12.56 11.37 19.68", "O 7.16 0.01 12.20", "O -2.84 12.30 26.03", "Hf 11.31 9.05 21.22", "Hf 4.83 2.79 18.51", "O 10.13 12.58 21.52", "O 2.54 10.53 17.75", "O 10.29 5.27 17.74", "Hf 4.87 6.72 11.62", "Hf 9.00 11.86 19.91", "O 7.82 6.18 18.90", "O 10.17 5.39 20.85", "O 12.37 3.04 20.78", "O 6.04 4.43 18.09", "O 3.74 1.02 11.95", "Hf 11.79 16.18 22.70", "O 8.73 1.25 17.93", "O 17.40 3.27 21.38", "Hf 2.31 3.80 24.92", "Hf 4.23 5.66 17.25", "Hf 11.42 14.97 12.23", "O 13.45 12.63 23.35", "Hf 1.93 8.96 25.65", "Hf 5.76 0.06 20.05", "Hf -2.86 4.11 11.84", "Hf 6.52 6.12 14.63", "O -4.87 8.31 23.82", "O 8.73 13.78 19.25", "O 7.69 5.84 21.55", "O 5.44 11.12 21.70", "Hf 1.85 14.66 19.35", "O 2.26 -4.56 21.00", "O 13.16 8.39 16.46", "Hf -1.06 0.83 11.86", "O 3.43 15.30 23.71", "Hf 3.69 0.26 16.16", "Hf 8.75 7.29 20.42", "Hf 4.20 14.03 22.04", "Hf 6.65 1.83 22.75", "O 6.80 10.95 14.74", "Hf 3.24 7.52 14.62", "O -0.35 -2.34 22.10", "O 7.73 6.01 16.30", "O 9.71 -0.14 25.47", "Hf -4.38 10.26 13.13", "Hf 10.85 5.34 15.76", "O 7.83 10.75 21.11", "O 12.59 6.49 18.58", "O 5.50 3.57 23.25", "O -0.76 4.28 11.34", "Hf 9.38 6.18 25.60", "Hf 3.74 7.13 20.31", "O 12.76 10.58 21.65", "O -13.08 6.12 12.31"]}, "run_times": ["relaxation with r²SCAN (213 atoms): 173 s on 16 vCPUs (AMD EPYC).", "single point with r²SCAN (213 atoms): 570 s on 32 vCPUs (AMD EPYC).", "single point with HSE06, 2 runs (213 atoms): 77 to 437 s each on one H200.", "single point with LAK (213 atoms): 2,250 s on 32 vCPUs (AMD EPYC).", "single point with LAK (213 atoms): 518 s on 16 vCPUs (AMD EPYC).", "single point with PBEsol (213 atoms): 351 s on 32 vCPUs (AMD EPYC)."]}